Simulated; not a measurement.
{"property": "hyperfine couplings of a paramagnetic defect, as ESR and ENDOR would see them", "host": "wurtzite AlN", "formula": "AlN", "defect": "Ca on a site of Al next to a vacancy of N", "symbol": "Ca_Al–v_N", "charge": 1, "spin_S": "1/2", "method": "Every coupling is calculated by DFT, and not measured, in the plane-wave PAW program VASP 6.6.1 (a patched build), with the tensors as in Szász, Hornos, Marsman and Gali (Phys. Rev. B 88, 075202). Each is under its method's name: the screened hybrid HSE06; DD-PBE0, an unscreened hybrid with a share of 1/ε∞ = 0.236 of exact exchange (with ε∞ from r²SCAN in our DFT code); the meta-GGA r²SCAN; or the GGA PBEsol. With less exact exchange a trapped carrier tends to spread further. The cell has 160 sites, on r²SCAN's lattice from our DFT code, with the Γ point alone, a cutoff of 400 eV and the PAW files Al_GW, Ca_sv_GW and N. The starting structure and the spin came from an earlier search over sites, shapes and spins, in r²SCAN and HSE06 in our DFT code. HSE06 relaxed it at that spin, aiming at forces under 0.05 eV/Å. Each method was then made self-consistent at that one structure and spin, from HSE06's orbitals. To show the one k-point's error, which is probably smaller in the hybrids, PBEsol was also run on a 2×2×2 Monkhorst–Pack mesh. The contact term includes VASP's perturbative term for the core's polarisation at N, which VASP finds with a GGA's potential in every method. It leaves out the frozen core's polarisation at Al and Ca. The calculation is scalar-relativistic, with no spin–orbit coupling, and so has no g shift and no orbital term. It has no vibrations either. Nuclear spins, moments and abundances are from EasySpin's table, after Stone (IAEA INDC(NDS)-0658 and 0650).", "lab_check": "For nuclei other than transition-metal guests' own, the method passed its check against 73 measured couplings of 45 centres: HSE06's median error in a coupling's size was 7%, with 65 within 30%. DD-PBE0's was 7%, r²SCAN's 10% and PBEsol's 19%. HSE06's median error in 16 measured quadrupole couplings' sizes was 8%, and 58 of 71 centres had the point group of their source's model. Signs weren't checked, and many of the measured values were read from abstracts or from others' tables. Another 8 measured centres have no finished calculation.", "known_error": "In tests in HSE06 on a few centres, the largest coupling of the atom with the most spin changed by up to 7% in a cell twice as large (5 centres, in SiC, AlN, Si₃N₄ and HfO₂), by up to 3% with a higher cutoff and finer grids (9 centres), and by under 1% when relaxed further (10). In the first two of those tests, weaker couplings changed by up to 11% and 6%. All of those were at the Γ point. For five more centres in smaller cells of InGaZnO₄, In₂O₃ and ZnO, three of them at a mean-value point, the higher cutoff and finer grids changed none by over 4%. In narrower gaps the spin reaches further, and the errors are larger: for Se⁺ in Si, in PBEsol, 512 sites on a mesh changed the nearest Si's coupling by about 20%, and a weaker one by over a factor of two. Each PAW file was tested on a few small radicals or free ions, against all-electron X2C in PySCF in the same functional, with the coupling's operator by our own code. Each isotope below has VASP's error in a for the worst test with s-like spin, and for the worst with pure p or d spin, whose a comes from polarisation alone, where there was such a test. Those errors are percentages of the all-electron HSE06 value, and a positive one lies on the side away from zero. With p or d spin, much of r²SCAN's and PBEsol's difference from HSE06 in a is this error in the core's treatment, so b and the atoms' spins compare the functionals more fairly. The field gradients weren't tested in that way. Quadrupole couplings of B, Zn, Ga, Ge and In may be somewhat off. Searching 61 defects again, with three times the random moves, found a lower state at 7 of their 183 stable charges (4%).", "definitions": "Couplings are for H = S·A·I, with the state's whole spin S, and include the sign of the isotope's magnetic moment. The isotropic part a is the contact term. The axial part b is half of the dipolar principal value of largest size, so an axial tensor has a + 2b along its axis and a − b across it. At g = 2, 28.0 MHz splits a line by 1 mT. Vzz is the electric field gradient's principal value of largest size, and η is |Vxx − Vyy|/|Vzz|. In the methods other than HSE06, b and Vzz are from the principal values whose axes lie nearest to HSE06's. An atom's spin is the net spin, in electrons, of all the space that is nearer to it than to any other atom, so a vacancy's is shared among its neighbours. The parts by angular momentum are those within its PAW sphere, which misses much of a diffuse orbital and can take in some of a neighbour's. Places are in Å from the defect's middle. They and the axes are in the Cartesian frame of the primitive cell below. A small v is a vacancy.", "notes": ["The quadrupole coupling of Al may be somewhat too small, through its PAW file."], "structure_in_HSE06": {"in_words": "One Ca lies 0.30 Å from a 4-fold site of Al, with 4 N at 2.19 to 2.87 Å. A 4-fold site of N is empty, 1.61 Å from the Ca.", "atoms_as_element_x_y_z_spin": ["Ca -0.67 0.39 0.20 0.16", "Al 2.43 0.57 0.46 0.24", "Al 0.72 -2.40 0.45 0.24", "N -2.61 -0.50 -0.28 0.00", "N -0.88 2.52 -0.28 0.00", "N -0.86 0.50 2.46 0.00", "Al 0.69 -0.40 -2.72 0.06"]}, "spin_on_all_atoms_by_element": {"HSE06": {"Al": 0.58, "Ca": 0.16, "N": 0.25}, "DD-PBE0": {"Al": 0.58, "Ca": 0.16, "N": 0.26}, "r²SCAN": {"Al": 0.57, "Ca": 0.16, "N": 0.27}, "PBEsol": {"Al": 0.57, "Ca": 0.16, "N": 0.27}, "PBEsol on the mesh": {"Al": 0.56, "Ca": 0.16, "N": 0.28}}, "isotopes": {"⁴³Ca": {"I": "7/2", "γ/2π_MHz/T": -2.869, "Q_barn": -0.0408, "natural_abundance_percent": 0.135, "tests_on_radicals": {"with s-like spin": {"all_electron_a_in_HSE06_MHz": -299, "VASP's_error_percent": {"HSE06": 2, "r²SCAN": 3, "PBEsol": 3}}, "VASP's_error_in_b_in_HSE06_percent": -3}}, "²⁷Al": {"I": "5/2", "γ/2π_MHz/T": 11.103, "Q_barn": 0.1466, "natural_abundance_percent": 100.0, "tests_on_radicals": {"with s-like spin": {"all_electron_a_in_HSE06_MHz": 640, "VASP's_error_percent": {"HSE06": -1, "r²SCAN": -5, "PBEsol": 0}}, "with pure p spin": {"all_electron_a_in_HSE06_MHz": -118, "VASP's_error_percent": {"HSE06": 4, "r²SCAN": 11, "PBEsol": -4}}, "VASP's_error_in_b_in_HSE06_percent": 0}}, "¹⁴N": {"I": "1", "γ/2π_MHz/T": 3.078, "Q_barn": 0.02044, "natural_abundance_percent": 99.632, "tests_on_radicals": {"with s-like spin": {"all_electron_a_in_HSE06_MHz": 127, "VASP's_error_percent": {"HSE06": 2, "r²SCAN": 13, "PBEsol": 5}}, "with pure p spin": {"all_electron_a_in_HSE06_MHz": 26.2, "VASP's_error_percent": {"HSE06": 6, "r²SCAN": 67, "PBEsol": 22}}, "VASP's_error_in_b_in_HSE06_percent": 3}}}, "about_the_shells": "No symmetry was imposed on the runs. The approximate point group has those of the crystal's operations that keep the nearby atoms within 0.07 Å (0.2 Å in a flexible network, if its bonds match), and the main spins and their couplings within 15%, in HSE06 or on a mesh if one was run. Spins and tensors are averaged over it, since the supercell and its k-point often have less symmetry than the defect. Where they split like nuclei by more than that, the group found is too low. A shell is the nuclei of one element that lie about as far from the defect's middle and whose principal values match within about 5% of the largest, by symmetry or by chance. Its values are their mean, and its place, neighbours and axis are those of one of them. Only the defect's own atoms, those with the most spin and the most strongly coupled are given, and none that lies nearly as close to the defect's image in the next cell. The values are for one frozen structure, whose spin can be gathered on fewer atoms than ESR finds. A real centre that hops or tunnels between like distortions shows their average, and one on another of the host's sites may differ.", "approximate_point_group": "Cs", "shells": [{"nucleus": "⁴³Ca", "count": 1, "role": "the defect's own", "place_Å": "-0.67 0.39 0.20", "from_the_nearest_atom_with_the_most_spin_Å": 3.11, "neighbours": "4 N at 2.19 to 2.87 Å", "spin_on_each_atom": {"HSE06": 0.163, "DD-PBE0": 0.163, "r²SCAN": 0.161, "PBEsol": 0.158, "PBEsol on the mesh": 0.157}, "spin_in_its_sphere_in_HSE06": {"s": 0.023, "p": 0.011, "d": 0.026}, "isotropic_a_MHz": {"HSE06": -53.5, "DD-PBE0": -53.4, "r²SCAN": -52.9, "PBEsol": -48.1, "PBEsol on the mesh": -42.6}, "axial_b_MHz": {"HSE06": -6.85, "DD-PBE0": -6.86, "r²SCAN": -7.02, "PBEsol": -6.72, "PBEsol on the mesh": -6.87}, "principal_values_in_HSE06_MHz": [-67.2, -46.8, -46.4], "axis_of_b_in_HSE06": "0.86 -0.49 -0.14", "quadrupole_coupling_eQVzz/h_MHz": {"HSE06": -2.68, "DD-PBE0": -2.68, "r²SCAN": -2.62, "PBEsol": -2.65, "PBEsol on the mesh": -2.6}, "η_in_HSE06": 0.14}, {"nucleus": "²⁷Al", "count": 2, "role": "the one with the most spin in HSE06", "place_Å": "2.43 0.57 0.46", "neighbours": "3 N at 1.82 to 1.85 Å", "spin_on_each_atom": {"HSE06": 0.244, "DD-PBE0": 0.243, "r²SCAN": 0.241, "PBEsol": 0.232, "PBEsol on the mesh": 0.231}, "spin_in_its_sphere_in_HSE06": {"s": 0.01, "p": 0.037, "d": 0.01}, "isotropic_a_MHz": {"HSE06": 84.4, "DD-PBE0": 83.7, "r²SCAN": 103, "PBEsol": 96.4, "PBEsol on the mesh": 93.2}, "axial_b_MHz": {"HSE06": 16.3, "DD-PBE0": 16.2, "r²SCAN": 16.4, "PBEsol": 15.8, "PBEsol on the mesh": 15.9}, "principal_values_in_HSE06_MHz": [117, 68.4, 67.9], "axis_of_b_in_HSE06": "0.80 0.50 0.33", "quadrupole_coupling_eQVzz/h_MHz": {"HSE06": 21.8, "DD-PBE0": 21.8, "r²SCAN": 20.4, "PBEsol": 20.7, "PBEsol on the mesh": 20.5}, "η_in_HSE06": 0.21}, {"nucleus": "¹⁴N", "count": 2, "place_Å": "2.23 0.50 2.29", "from_the_nearest_atom_with_the_most_spin_Å": 1.85, "neighbours": "4 Al at 1.85 to 1.91 Å", "spin_on_each_atom": {"HSE06": 0.036, "DD-PBE0": 0.037, "r²SCAN": 0.037, "PBEsol": 0.036, "PBEsol on the mesh": 0.036}, "spin_in_its_sphere_in_HSE06": {"s": 0.003, "p": 0.024}, "isotropic_a_MHz": {"HSE06": 8.01, "DD-PBE0": 7.96, "r²SCAN": 9.13, "PBEsol": 7.19, "PBEsol on the mesh": 6.23}, "core's_part_of_a_in_HSE06_MHz": -1.67, "axial_b_MHz": {"HSE06": 1.89, "DD-PBE0": 1.9, "r²SCAN": 2.03, "PBEsol": 1.81, "PBEsol on the mesh": 1.83}, "principal_values_in_HSE06_MHz": [11.8, 6.16, 6.07], "axis_of_b_in_HSE06": "0.50 0.33 0.80", "quadrupole_coupling_eQVzz/h_MHz": {"HSE06": 0.43, "DD-PBE0": 0.44, "r²SCAN": 0.45, "PBEsol": 0.43, "PBEsol on the mesh": 0.4}, "η_in_HSE06": 0.43}, {"nucleus": "²⁷Al", "count": 2, "place_Å": "5.36 0.51 0.39", "from_the_nearest_atom_with_the_most_spin_Å": 2.94, "neighbours": "4 N at 1.85 to 1.91 Å", "spin_on_each_atom": {"HSE06": 0.004, "DD-PBE0": 0.004, "r²SCAN": 0.004, "PBEsol": 0.004, "PBEsol on the mesh": 0.004}, "spin_in_its_sphere_in_HSE06": {"s": 0.001, "p": 0.001, "d": 0.001}, "isotropic_a_MHz": {"PBEsol": 11.1, "PBEsol on the mesh": 7.75}, "axial_b_MHz": {"HSE06": 0.79, "DD-PBE0": 0.79, "r²SCAN": 0.86, "PBEsol": 0.78, "PBEsol on the mesh": 0.82}, "principal_values_in_HSE06_MHz": [11.0, 8.73, 8.64], "axis_of_b_in_HSE06": "0.73 0.56 0.39", "quadrupole_coupling_eQVzz/h_MHz": {"HSE06": -3.94, "DD-PBE0": -3.94, "r²SCAN": -3.84, "PBEsol": -3.84, "PBEsol on the mesh": -3.76}, "η_in_HSE06": 0.63}, {"nucleus": "¹⁴N", "count": 2, "place_Å": "2.26 -3.11 -0.22", "from_the_nearest_atom_with_the_most_spin_Å": 1.82, "neighbours": "4 Al at 1.82 to 1.90 Å", "spin_on_each_atom": {"HSE06": 0.033, "DD-PBE0": 0.033, "r²SCAN": 0.034, "PBEsol": 0.033, "PBEsol on the mesh": 0.034}, "spin_in_its_sphere_in_HSE06": {"s": 0.003, "p": 0.02}, "isotropic_a_MHz": {"HSE06": 6.5, "DD-PBE0": 6.45, "r²SCAN": 7.43, "PBEsol": 5.78, "PBEsol on the mesh": 4.83}, "core's_part_of_a_in_HSE06_MHz": -1.46, "axial_b_MHz": {"HSE06": 1.67, "DD-PBE0": 1.67, "r²SCAN": 1.81, "PBEsol": 1.61, "PBEsol on the mesh": 1.71}, "principal_values_in_HSE06_MHz": [9.83, 4.85, 4.81], "axis_of_b_in_HSE06": "-0.43 0.90 0.06", "quadrupole_coupling_eQVzz/h_MHz": {"HSE06": 0.17, "DD-PBE0": 0.17, "r²SCAN": 0.19, "PBEsol": 0.17, "PBEsol on the mesh": 0.16}, "η_in_HSE06": 0.86}, {"nucleus": "²⁷Al", "count": 1, "place_Å": "0.69 -0.40 -2.72", "from_the_nearest_atom_with_the_most_spin_Å": 3.75, "neighbours": "3 N at 1.82 to 1.84 Å", "spin_on_each_atom": {"HSE06": 0.061, "DD-PBE0": 0.061, "r²SCAN": 0.057, "PBEsol": 0.063, "PBEsol on the mesh": 0.063}, "spin_in_its_sphere_in_HSE06": {"s": -0.001, "p": 0.003, "d": 0.003}, "isotropic_a_MHz": {"HSE06": -6.99, "DD-PBE0": -7.15, "r²SCAN": -4.68, "PBEsol": -2.26, "PBEsol on the mesh": -1.98}, "axial_b_MHz": {"HSE06": 2.27, "DD-PBE0": 2.27, "r²SCAN": 2.15, "PBEsol": 2.54, "PBEsol on the mesh": 2.63}, "principal_values_in_HSE06_MHz": [-9.28, -9.24, -2.45], "axis_of_b_in_HSE06": "-0.02 0.01 1.00", "quadrupole_coupling_eQVzz/h_MHz": {"HSE06": 25.7, "DD-PBE0": 25.7, "r²SCAN": 24.5, "PBEsol": 24.4, "PBEsol on the mesh": 24.4}, "η_in_HSE06": 0.05}, {"nucleus": "²⁷Al", "count": 2, "place_Å": "3.78 3.21 0.38", "from_the_nearest_atom_with_the_most_spin_Å": 2.97, "neighbours": "4 N at 1.87 to 1.93 Å", "spin_on_each_atom": {"HSE06": 0.003, "DD-PBE0": 0.003, "r²SCAN": 0.003, "PBEsol": 0.003, "PBEsol on the mesh": 0.003}, "spin_in_its_sphere_in_HSE06": {"s": 0.001, "p": 0.001}, "isotropic_a_MHz": {"PBEsol": 9.05, "PBEsol on the mesh": 6.12}, "axial_b_MHz": {"HSE06": 0.52, "DD-PBE0": 0.53, "r²SCAN": 0.56, "PBEsol": 0.52, "PBEsol on the mesh": 0.54}, "principal_values_in_HSE06_MHz": [8.73, 7.21, 7.1], "axis_of_b_in_HSE06": "0.84 0.39 0.37", "quadrupole_coupling_eQVzz/h_MHz": {"HSE06": 3.5, "DD-PBE0": 3.51, "r²SCAN": 3.41, "PBEsol": 3.41, "PBEsol on the mesh": 3.38}, "η_in_HSE06": 0.96}, {"nucleus": "¹⁴N", "count": 2, "place_Å": "-0.87 -3.05 -0.21", "from_the_nearest_atom_with_the_most_spin_Å": 1.85, "neighbours": "4 Al at 1.85 to 1.93 Å", "spin_on_each_atom": {"HSE06": 0.02, "DD-PBE0": 0.02, "r²SCAN": 0.021, "PBEsol": 0.02, "PBEsol on the mesh": 0.02}, "spin_in_its_sphere_in_HSE06": {"s": 0.002, "p": 0.013}, "isotropic_a_MHz": {"HSE06": 4.94, "DD-PBE0": 4.92, "r²SCAN": 5.73, "PBEsol": 4.74, "PBEsol on the mesh": 3.62}, "core's_part_of_a_in_HSE06_MHz": -0.87, "axial_b_MHz": {"HSE06": 1.05, "DD-PBE0": 1.05, "r²SCAN": 1.12, "PBEsol": 1.0, "PBEsol on the mesh": 1.04}, "principal_values_in_HSE06_MHz": [7.03, 3.91, 3.88], "axis_of_b_in_HSE06": "0.43 0.90 0.00", "quadrupole_coupling_eQVzz/h_MHz": {"HSE06": 0.57, "DD-PBE0": 0.57, "r²SCAN": 0.59, "PBEsol": 0.54, "PBEsol on the mesh": 0.52}, "η_in_HSE06": 0.57}], "agreement_between_methods": {"about": "Each is against HSE06. The overlap is 1 − Σ|s − s′|/Σ(|s| + |s′|) over all atoms, and is 1 where their spins are the same. The counts and the mean are over the shells above that have a principal value of 5 MHz or more in HSE06, and the mean is of the changes' sizes, in the principal value whose axis lies nearest to that of HSE06's largest. DD-PBE0 has nearly HSE06's share of exact exchange in this host, so their agreement is little test.", "DD-PBE0": {"overlap_of_the_atoms'_spins": 1.0, "shells_with_the_same_sign_of_a": "8 of 8", "same_strongest_shell": true, "mean_change_in_the_largest_principal_value_percent": 1}, "r²SCAN": {"overlap_of_the_atoms'_spins": 0.98, "shells_with_the_same_sign_of_a": "8 of 8", "same_strongest_shell": true, "mean_change_in_the_largest_principal_value_percent": 12}, "PBEsol": {"overlap_of_the_atoms'_spins": 0.97, "shells_with_the_same_sign_of_a": "8 of 8", "same_strongest_shell": true, "mean_change_in_the_largest_principal_value_percent": 15}}, "host_crystal": {"space_group": "P6_3mc", "primitive_cell_Å": ["3.1071 0.0000 0.0000", "-1.5536 2.6908 0.0000", "0.0000 0.0000 4.9789"], "supercell_matrix": [[-4, 0, 0], [1, -2, 2], [2, 5, 0]], "nearest_image_Å": 12.4}, "run_times": ["a rough start in PBEsol or PBEsol+U, an HSE06 relaxation, and the couplings in HSE06 and then in the three other methods, and in PBEsol on a mesh, in VASP (159 atoms): 1,820 s on 16 vCPUs (AMD EPYC)."]}